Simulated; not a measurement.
{"formula": "Sc2TaCo2", "space_group": "Immm", "property": "relaxed structure and formation energy", "method": {"name": "r²SCAN", "program": "dft", "known_error": "On magnetic metals in our tests, it missed measured formation enthalpies by 0.08 eV per atom and volumes by 2% on average. Its competing phases and elements may have used any of our builds. Put on one zero, their energies agreed within 0.13 meV per atom in nine of ten, but about one magnetic run in fifty ended in another state."}, "notes": ["A learned potential took the relaxation's first steps, and DFT finished it. No distortion of lower symmetry was looked for, except any that an order of spins or orbitals brings, so the crystal may be unstable against one.", "The values with spin–orbit coupling rest on a further run, with no atom moved and the spins started along c. All the others leave it out.", "The hull is built from a list of measured and predicted phases of these elements, in the same method. Most of those were relaxed by a learned potential and then loosely by DFT, which in a few left the potential's cell as it was.", "In our tests the cohesive energies of 22 transition metals missed by 0.4 eV per atom on average, and a compound carries its elements' errors in proportion.", "The states at the Fermi level are averaged over about 0.1 eV.", "The formation energy is relative to hcp Sc (ferromagnetic in r²SCAN, unlike the real metal; the moments lower that metal by about 40 meV per Sc atom), bcc Ta and ferromagnetic fcc Co (lower in r²SCAN than its usual form).", "Our list of phases has no other structure of this formula, so none was compared.", "r²SCAN puts the magnetic metals Cr, Fe and Co too low in energy beside many of their compounds, so one that has been made can seem unstable, most of all where that element is among its competing phases. In our tests, the formation energies of CoSb, Co₂P, Zr₂Co, HfCo₂, FeGe, FeSi and Cr₃Si lay about 0.1 to 0.2 eV per atom above measured ones, but those of Pt's alloys with Cr or Fe (CrPt₃, FePt, FePt₃ and Fe₃Pt) lay about as far below."], "caution": "Some of these results are doubtful; see the notes after them.", "structure": {"cell": {"a": 3.838, "b": 5.215, "c": 8.403}, "sites": [["Sc", "4i", 0, 0, 0.2927], ["Ta", "2b", 0, 0.5, 0.5], ["Co", "4g", 0, 0.2858, 0]], "relaxed_in": "r²SCAN", "before_relaxation": {"source": "a calculated one from the Alexandria database", "space_group": "Immm", "cell": {"a": 3.889, "b": 5.253, "c": 8.309}, "sites": [["Sc", "4i", 0, 0, 0.2937], ["Ta", "2b", 0, 0.5, 0.5], ["Co", "4g", 0, 0.2825, 0]]}}, "values": {"formation_energy_eV_per_atom": -0.116, "energy_above_hull_meV_per_atom": 133, "cohesive_energy_eV_per_atom": 5.21, "band_gap_eV": 0.0, "states_at_fermi_level_per_eV_per_atom": 0.61, "unenhanced_sommerfeld_coefficient_mJ_per_K2_per_mol_of_atoms": 1.44, "density_g_per_cm3": 7.68, "volume_Å3_per_atom": 16.82, "magnetic_order": "antiferromagnetic", "kind_of_order_is_decided_in_this_method": false, "net_moment_μB_per_formula_unit": 0.0, "formation_energy_with_spin_orbit_eV_per_atom": -0.12, "band_gap_with_spin_orbit_eV": 0.0, "states_at_fermi_level_with_spin_orbit_per_eV_per_atom": 0.61, "dimensions_of_bonding": 3, "is_polar": false, "nearest_neighbours_Å": {"Co–Co": 2.23, "Ta–Co": 2.43, "Sc–Co": 2.82}, "neighbours": {"Sc": "6 Co (4 at 2.82 and 2 at 2.88 Å), 4 Ta (2 at 3.12 and 2 at 3.14 Å) and 5 Sc (4 at 3.32 and 1 at 3.48 Å)", "Ta": "4 Co at 2.43 Å and 8 Sc (4 at 3.12 and 4 at 3.14 Å)", "Co": "1 Co at 2.23 Å, 2 Ta at 2.43 Å and 6 Sc (4 at 2.82 and 2 at 2.88 Å)"}, "shortest_distances_of_other_pairs_Å": {"Ta–Ta": 3.84}, "lowest_mixture_of_other_formulas": [{"formula": "Sc5TaCo6", "space_group": "Immm", "share_of_atoms": 0.8, "formation_energy_eV_per_atom": -0.309, "structure_is_from": "Alexandria"}, {"formula": "Ta", "space_group": "P-42_1m", "share_of_atoms": 0.133, "formation_energy_eV_per_atom": -0.01, "lies_below_the_elements_reference": true, "structure_is_from": "the Materials Project"}, {"formula": "Sc", "share_of_atoms": 0.067}], "energy_above_that_mixture_meV_per_atom": 133}, "notes_on_the_results": {"notes": ["The magnetic order is undecided, since the lowest states are too close to rank with confidence. DFT often gives a metal weak moments that the real one lacks, so this one's may not be real."]}, "run_times": {"relaxation_and_ground_state": ["The learned potential PET-OMat, first guess at the structure, which DFT may not use (5 atoms): 11 s on 4 vCPUs (AMD EPYC).", "r²SCAN single point, 10 runs: from 7 s (5 atoms, 480 k-points, light settings) to 34 s (10 atoms, 216 k-points, spin-polarised, light settings) on 4 vCPUs (AMD EPYC), summing to 2.5 min.", "r²SCAN single point, 7 runs (10 atoms, spin-polarised): from 9 s (240 k-points, light settings) to 30 s (540 k-points) on 16 vCPUs (AMD EPYC), summing to 1.7 min.", "r²SCAN relaxation, 2 runs (5 atoms, 480 k-points): 17 s (6 steps) and 17 s (5 steps) on 4 vCPUs (AMD EPYC).", "r²SCAN relaxation, 2 runs (5 steps): 12 s (5 atoms, 1,080 k-points) and 59 s (10 atoms, 540 k-points, spin-polarised) on 16 vCPUs (AMD EPYC).", "r²SCAN single point with band energies (10 atoms, 540 k-points, bands at 399 k-points, spin-polarised): 52 s on 16 vCPUs (AMD EPYC).", "r²SCAN single point with density of states (10 atoms, 120 k-points, 960-point k-mesh for the density of states, spin-polarised): 22 s on 16 vCPUs (AMD EPYC).", "r²SCAN+SOC single point with density of states (10 atoms, 120 k-points, 960-point k-mesh for the density of states): 97 s on 16 vCPUs (AMD EPYC).", "Together these used 1.7 vCPU-hours."]}}